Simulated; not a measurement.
{"formula": "NiP2O6", "space_group": "C2/c", "property": "magnetic ground state among collinear orders", "method": {"name": "r²SCAN+U (U = 2.4 eV on Ni)", "program": "dft", "known_error": "On oxides and halides with a U in our tests, it told rightly whether a magnet has a net moment or is an antiferromagnet in 158 of 184, missed measured ordered moments by 0.3 μB on average, and gave an order to 10 of 11 that really have none. Its competing phases and elements may have used one too. Put on one zero, their energies agreed within 0.13 meV per atom in nine of ten, but about one magnetic run in fifty ended in another state."}, "notes": ["The moments are spins alone, and a site's is that within a sphere whose radius is about 0.4 of its atom's shortest bond.", "A label such as O1 counts that element's sites, in the structure's order.", "A crystal with this formula and space group has been made, but this one began from another, predicted structure, and needn't have the same arrangement of atoms.", "In our tests on oxides of divalent Mn or Ni, the gap in r²SCAN with a U was mostly too narrow, by up to 1.8 eV."], "caution": "Some of these results are doubtful; see the notes after them.", "structure": {"cell": {"a": 9.63, "b": 8.739, "c": 4.994, "beta": 108.16}, "sites": [["Ni", "4e", 0, 0.1038, 0.25], ["P", "8f", 0.2114, 0.4086, 0.239], ["O", "8f", 0.1246, 0.0752, 0.6619], ["O", "8f", 0.1476, 0.2533, 0.1919], ["O", "8f", 0.1466, 0.495, 0.4566]], "relaxed_in": "r²SCAN+U (U = 2.4 eV on Ni)", "starting_structure": "a calculated one from the Alexandria database"}, "values": {"magnetic_order": "antiferromagnetic", "kind_of_order_is_decided_in_this_method": true, "net_moment_μB_per_formula_unit": 0.0, "site_moments_μB": {"Ni": [1.74, -1.74], "O1": [0.05, -0.05]}, "list_of_orders": [{"order": "the ground state's order (spins opposed in none of the Ni–Ni pairs at 3.09 Å and all at 5.33 Å)", "energy_meV_per_magnetic_atom": -2.5}, {"order": "spins opposed in none of the Ni–Ni pairs at 3.09 Å and half at 5.33 Å", "energy_meV_per_magnetic_atom": -1.2}, {"order": "spins opposed in half of the Ni–Ni pairs at 3.09 Å and half at 5.33 Å", "energy_meV_per_magnetic_atom": -1.1}, {"order": "parallel spins", "energy_meV_per_magnetic_atom": 0}, {"order": "spins opposed in all of the Ni–Ni pairs at 3.09 Å and none at 5.33 Å", "energy_meV_per_magnetic_atom": 0.3}]}, "ground_state": {"method": "r²SCAN+U", "program": "dft", "energy_above_hull_meV_per_atom": 0}, "notes_on_the_results": {"notes": ["By their coarse meshes of k-points, the list's energies can be several meV off.", "Spins are parallel out to 4.99 Å, and opposed in all of the Ni–Ni pairs at 5.33 Å and in all at 6.50 Å. The spins form alternating (100) layers, 4.6 Å apart.", "This is the lowest state found from 11 collinear starts. The list's distances and energies, per Ni, are from rougher runs with fewer k-points, on the structure relaxed from parallel spins. With the full k-points, and relaxed only where that promised a gain, this state lies 2.5 meV per Ni below parallel spins. Relaxing this order promised next to no gain, so its structure is the one to which the parallel start relaxed. The list leaves out further states, from 0.0 up."]}}